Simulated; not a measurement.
{"formula": "K2Fe(HPO4)(H2PO4)F2", "space_group": "P2_1", "property": "Bader charges", "method": {"name": "r²SCAN+U (U = 2.5 eV on Fe), with Bader's analysis of the density", "program": "our DFT code", "known_error": "In our tests on over 100 crystals, our DFT code's and VASP's mean charges of an element differed by 0.01 e in the median, and by about 0.3 e at most, in perchlorates, where our DFT code's match a calculation with all the electrons."}, "notes": ["Sites are numbered by element in the order of the structure's list, and are given only where an element's atoms differ by 0.05 e or more.", "A Bader charge is not an oxidation state: in a salt it's usually smaller, and in an alloy it also counts how the atoms share the space.", "Our own script averages the atoms' charges, and gives any maximum of the density on a bond between two like atoms of a non-metal or metalloid to those atoms.", "The remaining notes are on the crystal's structure and ground state.", "In our tests on oxides, the gap in r²SCAN with a U missed measured ones by 0.5 eV on average, and was about as often too wide as too narrow.", "r²SCAN+U can choose the wrong magnetic order, or give one to a crystal that really has none."], "caution": "The crystal's structure or ground state is in some doubt; see the notes after the results.", "structure": {"cell": {"a": 4.796, "b": 8.317, "c": 10.842, "beta": 92.8}, "sites": [["K", "2a", 0.0038, 0, 0.0834], ["K", "2a", 0.0088, 0.2958, 0.5806], ["Fe", "2a", -0.0019, 0.8949, 0.7498], ["H", "2a", 0.4553, 0.7424, 0.9765], ["H", "2a", 0.4573, 0.553, 0.4776], ["H", "2a", 0.4858, 0.8844, 0.2472], ["P", "2a", 0.4879, 0.637, 0.1631], ["P", "2a", 0.4821, 0.6536, 0.6658], ["O", "2a", 0.2584, 0.2045, 0.2578], ["O", "2a", 0.2537, 0.0902, 0.7599], ["O", "2a", 0.2684, 0.5086, 0.1401], ["O", "2a", 0.2669, 0.786, 0.6424], ["O", "2a", 0.3448, 0.7854, 0.2213], ["O", "2a", 0.346, 0.5054, 0.7214], ["O", "2a", 0.4021, 0.1036, 0.4647], ["O", "2a", 0.401, 0.1937, 0.9658], ["F", "2a", 0.1816, 0.4892, 0.3982], ["F", "2a", 0.1806, 0.8067, 0.9007]], "relaxed_in": "r²SCAN+U (U = 2.5 eV on Fe)", "starting_structure": "a calculated one from the Materials Project"}, "values": {"mean_charges_e": {"K": 0.89, "Fe": 2.1, "H": 0.67, "P": 3.88, "O": -1.51, "F": -0.79}, "charges_of_unlike_sites_e": {"O1": -1.52, "O2": -1.53, "O3": -1.53, "O4": -1.52, "O5": -1.51, "O6": -1.54, "O7": -1.46, "O8": -1.47}, "mean_basin_volumes_Å3": {"K": 19.2, "Fe": 7.4, "H": 1.3, "P": 2.8, "O": 16.4, "F": 14.7}}, "ground_state": {"method": "r²SCAN+U", "program": "our DFT code", "energy_above_hull_meV_per_atom": 0, "magnetic_order": "ferromagnetic", "kind_of_order_is_decided_in_this_method": false}, "notes_on_the_results": {"notes": ["The remaining notes are on the crystal's structure and ground state.", "The magnetic order is undecided, since the lowest states are too close to rank with confidence.", "The gap depends on the order: in r²SCAN+U and on the same k-points, another state, with opposed spins and no net moment, has a gap that is 0.10 eV wider."]}, "run_times": {"this_property": ["Our DFT code, r²SCAN+U single point with Bader charges (36 atoms, 96 k-points, spin-polarised): 2.1 min on 16 vCPUs (Intel Xeon)."]}}